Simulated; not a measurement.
{"series": "Ions by the loss of F from RhFClₙ, in the gas", "what_changes": "the number of Cl ligands, n", "about": "These values are gathered from the members' own records, and the series may have further members that aren't given here. A pair of members is compared in the methods that have both. The methods disagree on it if two put it in opposite orders, each by more than any stated margin, and it's otherwise too close to tell if one is within that margin. Signs are counted likewise. A percentage is null where the mean size is within the margin. Agreement between methods doesn't show that they're right.", "quantities": [{"quantity": "the threshold at 0 K of dissociative attachment, with the electron on what is lost, in eV", "methods_and_checks": ["A threshold is the least energy that an electron has to bring for the parts at rest, with no barrier or resonance calculated, and a negative one means that the step gives out energy. Single points in PySCF, in a triple-zeta basis with diffuse functions (quadruple zeta for CCSD(T)), on ωB97X-D3(BJ) structures, with a shared spin–orbit shift and, unless the value is vertical, zero-point energy. A member may never have been made. Each ion has the lowest form that any start reached. Other isomers weren't searched for, and may lie lower. Thresholds of attachment aren't checked against measurements."], "members": [{"member": "e⁻ + RhF → Rh + F⁻", "note": "In r²SCAN-D4, RhF slid away from the electronic state that it started in. The doublet of Rh lies too close to its quartet to be sure of its spin. Its own record has more doubts.", "ωB97M-V": 0.9, "PBE0-D3(BJ)": 0.63, "r²SCAN-D4": 0.75, "B2GP-PLYP-D3(BJ)": 0.55, "CCSD(T)": 0.61}, {"member": "e⁻ + RhFCl → RhCl + F⁻", "ωB97M-V": 0.59, "PBE0-D3(BJ)": 0.73, "r²SCAN-D4": 0.94, "B2GP-PLYP-D3(BJ)": 0.54, "CCSD(T)": 0.71}, {"member": "e⁻ + RhFCl2 → RhCl2 + F⁻", "ωB97M-V": -0.61, "PBE0-D3(BJ)": -0.37, "r²SCAN-D4": 0.05, "B2GP-PLYP-D3(BJ)": -0.44, "CCSD(T)": -0.44}], "agreement": {"margin": 0.05, "all methods": {"on_each_member's_sign": {"agree": 2, "disagree": 0, "too_close_to_tell": 1}, "on_each_pair's_order": {"agree": 2, "disagree": 1}}, "PBE0-D3(BJ) against ωB97M-V": {"on_each_member's_sign": {"agree": 3, "disagree": 0}, "on_each_pair's_order": {"agree": 2, "disagree": 1}, "mean_difference": 0.0367, "mean_absolute_difference_as_percent_of_the_mean_size": 31.0, "mean_absolute_difference_in_changes_between_members_as_percent_of_their_mean_size": 33.8}, "r²SCAN-D4 against ωB97M-V": {"on_each_member's_sign": {"agree": 2, "disagree": 0, "too_close_to_tell": 1}, "on_each_pair's_order": {"agree": 2, "disagree": 1}, "mean_difference": 0.287, "mean_absolute_difference_as_percent_of_the_mean_size": 55.2, "mean_absolute_difference_in_changes_between_members_as_percent_of_their_mean_size": 53.6}, "B2GP-PLYP-D3(BJ) against ωB97M-V": {"on_each_member's_sign": {"agree": 3, "disagree": 0}, "on_each_pair's_order": {"agree": 2, "disagree": 0, "too_close_to_tell": 1}, "mean_difference": -0.0767, "mean_absolute_difference_as_percent_of_the_mean_size": 27.1, "mean_absolute_difference_in_changes_between_members_as_percent_of_their_mean_size": 34.4}, "CCSD(T) against ωB97M-V": {"on_each_member's_sign": {"agree": 3, "disagree": 0}, "on_each_pair's_order": {"agree": 2, "disagree": 1}, "mean_difference": 0.0, "mean_absolute_difference_as_percent_of_the_mean_size": 27.6, "mean_absolute_difference_in_changes_between_members_as_percent_of_their_mean_size": 30.5}}}, {"quantity": "the threshold at 0 K of dissociative ionisation, in eV", "methods_and_checks": ["A threshold is the least energy that an electron has to bring for the parts at rest, with no barrier or resonance calculated, and a negative one means that the step gives out energy. Single points in PySCF, in a triple-zeta basis with diffuse functions (quadruple zeta for CCSD(T)), on ωB97X-D3(BJ) structures, with a shared spin–orbit shift and, unless the value is vertical, zero-point energy. A member may never have been made. Each ion has the lowest form that any start reached. Other isomers weren't searched for, and may lie lower. The check that follows covers only the members that are marked as within it. On 16 measured thresholds of dissociative ionisation (of halomethanes, three hydrides and three carbonyls), ωB97M-V is off by a mean of 0.25 eV (2.1%), which passes the limit of 3% that was set beforehand, as do its trends."], "members": [{"member": "e⁻ + RhF → Rh⁺ + F + 2 e⁻", "note": "In r²SCAN-D4, RhF slid away from the electronic state that it started in. One determinant may give only part of the spin–orbit lowering of the free Rh⁺, so thresholds that produce it may be too high.", "ωB97M-V": 11.34, "PBE0-D3(BJ)": 11.37, "r²SCAN-D4": 11.74, "B2GP-PLYP-D3(BJ)": 11.3, "CCSD(T)": 11.39}, {"member": "e⁻ + RhFCl → RhCl⁺ + F + 2 e⁻", "ωB97M-V": 12.94, "PBE0-D3(BJ)": 12.86, "r²SCAN-D4": 13.0, "B2GP-PLYP-D3(BJ)": 12.94, "CCSD(T)": 13.0}, {"member": "e⁻ + RhFCl2 → RhCl2⁺ + F + 2 e⁻", "note": "The methods disagree on the spin of RhCl2⁺: the triplet is lower in ωB97M-V, by up to 0.05 eV. The relaxed RhCl2⁺ is taken as the quintet in every method.", "ωB97M-V": 13.07, "PBE0-D3(BJ)": 12.85, "r²SCAN-D4": 13.02, "B2GP-PLYP-D3(BJ)": 12.82, "CCSD(T)": 13.02}], "agreement": {"margin": 0.05, "all methods": {"on_each_member's_sign": {"agree": 3, "disagree": 0}, "on_each_pair's_order": {"agree": 2, "disagree": 1}}, "PBE0-D3(BJ) against ωB97M-V": {"on_each_member's_sign": {"agree": 3, "disagree": 0}, "on_each_pair's_order": {"agree": 2, "disagree": 0, "too_close_to_tell": 1}, "mean_difference": -0.09, "mean_absolute_difference_as_percent_of_the_mean_size": 0.9, "mean_absolute_difference_in_changes_between_members_as_percent_of_their_mean_size": 14.5}, "r²SCAN-D4 against ωB97M-V": {"on_each_member's_sign": {"agree": 3, "disagree": 0}, "on_each_pair's_order": {"agree": 2, "disagree": 0, "too_close_to_tell": 1}, "mean_difference": 0.137, "mean_absolute_difference_as_percent_of_the_mean_size": 1.4, "mean_absolute_difference_in_changes_between_members_as_percent_of_their_mean_size": 26.0}, "B2GP-PLYP-D3(BJ) against ωB97M-V": {"on_each_member's_sign": {"agree": 3, "disagree": 0}, "on_each_pair's_order": {"agree": 2, "disagree": 1}, "mean_difference": -0.0967, "mean_absolute_difference_as_percent_of_the_mean_size": 0.8, "mean_absolute_difference_in_changes_between_members_as_percent_of_their_mean_size": 14.5}, "CCSD(T) against ωB97M-V": {"on_each_member's_sign": {"agree": 3, "disagree": 0}, "on_each_pair's_order": {"agree": 2, "disagree": 0, "too_close_to_tell": 1}, "mean_difference": 0.02, "mean_absolute_difference_as_percent_of_the_mean_size": 0.4, "mean_absolute_difference_in_changes_between_members_as_percent_of_their_mean_size": 6.4}}}, {"quantity": "the threshold at 0 K of dissociative attachment, with the electron on what remains, in eV", "methods_and_checks": ["A threshold is the least energy that an electron has to bring for the parts at rest, with no barrier or resonance calculated, and a negative one means that the step gives out energy. Single points in PySCF, in a triple-zeta basis with diffuse functions (quadruple zeta for CCSD(T)), on ωB97X-D3(BJ) structures, with a shared spin–orbit shift and, unless the value is vertical, zero-point energy. A member may never have been made. Each ion has the lowest form that any start reached. Other isomers weren't searched for, and may lie lower. Thresholds of attachment aren't checked against measurements."], "members": [{"member": "e⁻ + RhF → Rh⁻ + F", "note": "ωB97M-V is 0.41 eV from CCSD(T) for this value, so the main value is unsure. In r²SCAN-D4, RhF slid away from the electronic state that it started in. Its own record has more doubts.", "ωB97M-V": 3.23, "PBE0-D3(BJ)": 2.94, "r²SCAN-D4": 3.02, "B2GP-PLYP-D3(BJ)": 2.93, "CCSD(T)": 2.82}, {"member": "e⁻ + RhFCl → RhCl⁻ + F", "note": "In ωB97M-V, RhCl⁻ is a mixture of spins (⟨S²⟩ is 1.00, against 0.75 for a pure doublet), and no energy is corrected for that.", "ωB97M-V": 2.41, "PBE0-D3(BJ)": 2.45, "r²SCAN-D4": 2.58, "B2GP-PLYP-D3(BJ)": 2.49, "CCSD(T)": 2.47}, {"member": "e⁻ + RhFCl2 → RhCl2⁻ + F", "ωB97M-V": -0.65, "PBE0-D3(BJ)": -0.33, "r²SCAN-D4": 0.15, "B2GP-PLYP-D3(BJ)": -0.54, "CCSD(T)": -0.48}], "agreement": {"margin": 0.05, "all methods": {"on_each_member's_sign": {"agree": 2, "disagree": 1}, "on_each_pair's_order": {"agree": 3, "disagree": 0}}, "PBE0-D3(BJ) against ωB97M-V": {"on_each_member's_sign": {"agree": 3, "disagree": 0}, "on_each_pair's_order": {"agree": 3, "disagree": 0}, "mean_difference": 0.0233, "mean_absolute_difference_as_percent_of_the_mean_size": 10.3, "mean_absolute_difference_in_changes_between_members_as_percent_of_their_mean_size": 15.7}, "r²SCAN-D4 against ωB97M-V": {"on_each_member's_sign": {"agree": 2, "disagree": 1}, "on_each_pair's_order": {"agree": 3, "disagree": 0}, "mean_difference": 0.253, "mean_absolute_difference_as_percent_of_the_mean_size": 18.8, "mean_absolute_difference_in_changes_between_members_as_percent_of_their_mean_size": 26.0}, "B2GP-PLYP-D3(BJ) against ωB97M-V": {"on_each_member's_sign": {"agree": 3, "disagree": 0}, "on_each_pair's_order": {"agree": 3, "disagree": 0}, "mean_difference": -0.0367, "mean_absolute_difference_as_percent_of_the_mean_size": 7.8, "mean_absolute_difference_in_changes_between_members_as_percent_of_their_mean_size": 10.6}, "CCSD(T) against ωB97M-V": {"on_each_member's_sign": {"agree": 3, "disagree": 0}, "on_each_pair's_order": {"agree": 3, "disagree": 0}, "mean_difference": -0.06, "mean_absolute_difference_as_percent_of_the_mean_size": 10.2, "mean_absolute_difference_in_changes_between_members_as_percent_of_their_mean_size": 14.9}}}]}